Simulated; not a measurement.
{"formula": "Co3RhGa4", "space_group": "Pmmm", "property": "Bader charges", "method": {"name": "r²SCAN, with Bader's analysis of the density", "program": "our DFT code", "known_error": "In our tests on over 100 crystals, our DFT code's and VASP's mean charges of an element differed by 0.01 e in the median, and by about 0.3 e at most, in perchlorates, where our DFT code's match a calculation with all the electrons."}, "notes": ["Sites are numbered by element in the order of the structure's list, and are given only where an element's atoms differ by 0.05 e or more.", "A Bader charge is not an oxidation state: in a salt it's usually smaller, and in an alloy it also counts how the atoms share the space.", "Our own script averages the atoms' charges, and gives any maximum of the density on a bond between two like atoms of a non-metal or metalloid to those atoms.", "Electrons between the atoms, as in an electride, count as an atom's unless the density has a maximum there.", "The remaining notes are on the crystal's structure and ground state.", "r²SCAN puts the magnetic metals Cr, Fe and Co too low in energy beside many of their compounds, so one that has been made can seem unstable, most of all where that element is among its competing phases.", "r²SCAN can give a metal moments that are too large, or that the real one lacks, and can choose the wrong order."], "caution": "The crystal's structure or ground state is in some doubt; see the notes after the results.", "structure": {"cell": {"a": 2.922, "b": 4.093, "c": 8.169}, "sites": [["Co", "1a", 0, 0, 0], ["Co", "2r", 0, 0.5, 0.2466], ["Rh", "1c", 0, 0, 0.5], ["Ga", "1f", 0.5, 0.5, 0], ["Ga", "1h", 0.5, 0.5, 0.5], ["Ga", "2s", 0.5, 0, 0.2398]], "relaxed_in": "r²SCAN", "starting_structure": "a calculated one from the Alexandria database"}, "values": {"mean_charges_e": {"Co": -0.29, "Rh": -0.79, "Ga": 0.41}, "charges_of_unlike_sites_e": {"Co1": -0.34, "Co2": -0.26, "Ga1": 0.33, "Ga2": 0.52, "Ga3": 0.4}, "mean_basin_volumes_Å3": {"Co": 12.1, "Rh": 16.0, "Ga": 11.3}}, "ground_state": {"method": "r²SCAN", "program": "our DFT code", "energy_above_hull_meV_per_atom": 15, "magnetic_order": "antiferromagnetic"}, "notes_on_the_results": {"notes": ["The remaining notes are on the crystal's structure and ground state.", "In its magnetic order, a distortion strains the crystal by up to 1.2% and shifts atoms by up to 0.02 Å, which is averaged out in the structure that is given."]}, "run_times": {"this_property": ["Our DFT code, r²SCAN single point with Bader charges (16 atoms, 432 k-points, spin-polarised): 84 s on 16 vCPUs (AMD EPYC)."]}}